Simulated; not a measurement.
{"formula": "Ga3AlP4", "space_group": "I-42m", "property": "point defect", "of": {"defect": "Cr on Ga's site", "site": ["Ga", "2a", 0, 0, 0]}, "method": {"name": "r²SCAN supercell at one k-point, searched from several starting structures in PBEsol, corrected for its size, and set against HSE06's band edges", "program": "VASP 6.6.1, with our DFT code for the band edges and the permittivity, and pydefect 0.10.1 for the correction", "known_error": "Twenty-nine levels of Ti to Cu, nearly all in tetrahedral semiconductors, were 0.2 eV from measured ones on average, but both in gaps of over 3.5 eV were 0.8 too high; formation energies were 0.5 eV off for Schottky and Frenkel pairs, nearly all in halides, and a like calculation of neutral oxygen vacancies was 0.8 eV off."}, "notes": ["Only the nearest neighbours are listed, so longer bonds may be left out.", "The remaining notes are on the crystal's structure and ground state.", "The gap in r²SCAN is typically 20 to 30% too narrow, by our tests."], "caution": "Some of these results are doubtful; see the notes after them.", "structure": {"cell": {"a": 5.459, "c": 10.918}, "sites": [["Ga", "2a", 0, 0, 0], ["Ga", "4d", 0, 0.5, 0.25], ["Al", "2b", 0, 0, 0.5], ["P", "8i", 0.2503, 0.2503, 0.375]], "relaxed_in": "r²SCAN", "starting_structure": "a calculated one from the Alexandria database"}, "values": {"host_band_gap_eV": 2.29, "stable_charges": [1, 0, -1, -2], "transition_levels": [{"charges": "+1/0", "above_valence_band_eV": 0.64, "below_conduction_band_eV": 1.65}, {"charges": "0/-1", "above_valence_band_eV": 1.35, "below_conduction_band_eV": 0.94}, {"charges": "-1/-2", "above_valence_band_eV": 2.09, "below_conduction_band_eV": 0.19}], "formation_energy_with_fermi_level_at_valence_band_top_eV": {"+1": 0.86, "0": 1.5, "-1": 2.86, "-2": 4.95}, "formation_energy_with_fermi_level_in_mid_gap_eV": 1.5, "growth_for_these_energies": {"favours_the_defect": "most", "chemical_potentials_from_elements_at_0_K_eV": {"Cr": -1.0, "Ga": -0.91}, "in_equilibrium_with": ["solid GaP from the Materials Project", "solid CrP from the Materials Project"]}, "unpaired_electrons": {"+1": 2, "0": 3, "-1": 4, "-2": 5}, "capture_of_a_carrier": {"charge_before": -1, "captures": "hole", "zero_phonon_line_eV": 1.35, "relaxation_energy_eV": 0.16, "mean_phonon_energy_meV": 31, "huang_rhys_factor": 5.0, "classical_barrier_to_nonradiative_capture_eV": 2.31, "emission_peak_if_radiative_eV": 1.2, "emission_width_at_300_K_eV": 0.22}}, "ground_state": {"method": "r²SCAN", "program": "our DFT code", "energy_above_hull_meV_per_atom": 3, "magnetic_order": "none"}, "notes_on_the_results": {"notes": ["Charges from +3 to −3 were calculated, in a supercell of 48 atoms whose images lie 10.2 Å apart. There, at one mean-value k-point, away from Γ, VASP relaxed 39 defect structures with PBEsol, and then, with r²SCAN, the best at each charge that the defect held. A relaxation stops, often at its first step in the second functional, once it is predicted to gain under 4 meV more in the first or 8 meV in the second, and that gain is counted. One that runs out of steps may have up to 50 meV left. The size correction (after Kumagai and Oba) uses a static permittivity of 10.9. Of two sites it is on the one that is lowest at a charge of +3, by 0.02 eV in PBEsol. Its other charges were started only there, and on another site its levels may differ.", "Aligned by the mean electrostatic potential, HSE06's valence-band top lies 0.27 eV below r²SCAN's, and its conduction-band bottom 0.12 eV above r²SCAN's, whose gap is 1.89 eV with the supercell's settings. Unless it is said below, a deep level stays put while those edges move, so its depth changes by that edge's shift.", "At a charge of +1, with two unpaired electrons and 81% of the atoms' spin on one Cr, it has 4 P at 2.32 Å, where Ga had 4 P at 2.36 Å. At a charge of 0, with three unpaired electrons and 87% of the atoms' spin on one Cr, it has 4 P at 2.35 Å, where Ga had 4 P at 2.36 Å. At a charge of −1, with four unpaired electrons and 89% of the atoms' spin on one Cr, it has 4 P at 2.37 to 2.40 Å, where Ga had 4 P at 2.36 Å. At a charge of −2, with five unpaired electrons and 88% of the atoms' spin on one Cr, it has 4 P at 2.40 Å, where Ga had 4 P at 2.36 Å.", "These energies put the crystal 3 meV per atom above its competing phases of other formulas, which is within the functional's error, so it is taken as level with them, which narrows the chemical potentials' range or fixes them.", "At a charge of −1 the defect can capture a hole from the valence-band top, which frees 1.35 eV. The atoms then move, by 2.0 amu^½ Å in mass-weighted distance, and give 0.16 eV to phonons, so the emission peaks at 1.20 eV. Of that relaxation, 0.04 eV is the correction for the cell's size, mostly for the ions' polarisation beyond it. The motion and its forces are only those within the cell. By the forces that set off that motion, the phonons' mean energy is 31 meV, and so the Huang–Rhys factor is 5.0. That makes the band 0.16 eV wide at half its height in the cold, and 0.22 eV at 300 K. The two states' parabolas cross 2.3 eV up, which is the classical barrier to capture without light. Any error in HSE06's gap passes into these energies. Stiff modes rule the phonons' mean energy, so the Huang–Rhys factor is a lower bound. This isn't the light of a transition within Cr's own d or f shells, which wasn't calculated. In our tests in GaN, this method's emission peaks were 0.15 to 0.9 eV too low.", "Where Cr has a partly filled d or f shell, its levels are less sure, since r²SCAN misplaces such a shell. That near the conduction-band bottom, and at so high a charge, (−1/−2) may not lie in the gap at all, given the error of the correction for the cell's size.", "With the Fermi level at the valence-band top, the formation energy is 2.78 eV at a charge of +3 and 9.05 eV at −3. By these runs those charges are never stable, and in a larger cell the defect may not keep them."]}, "run_times": {"this_property": ["Our DFT code, r²SCAN single point (8 atoms, 75 k-points): 3 s on 4 vCPUs (AMD EPYC 9R45).", "Our DFT code, HSE06 single point with band energies (8 atoms, 75 k-points, bands at 3 k-points): 34 s on 16 vCPUs (AMD EPYC).", "Our DFT code, r²SCAN single point with band energies (8 atoms, 147 k-points, bands at 4 k-points): 13 s on 4 vCPUs (Intel Xeon Platinum 8259CL).", "Our DFT code, r²SCAN DFPT Γ-point phonons, permittivity and Born charges with their ground state (8 atoms, 5×5×5 k-mesh, further k-points of its own for the field's response): 97 s on 4 vCPUs (Intel Xeon Platinum 8259CL).", "pydefect, finite-size charge corrections, 43 runs: 1 to 2 s each on 4 vCPUs (AMD EPYC), summing to 84 s.", "Its runs, timed or not, include those on the perfect crystal, and any on an element, but not those behind its hull of competing phases."]}}